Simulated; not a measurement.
{"material": "amorphous As₁₄Si₅Te₈₁", "family": "infrared chalcogenide glasses", "design": {"base": "Te", "second": "Si", "second_percent": 5, "third": "As", "third_percent": 14, "fourth": null, "fourth_percent": 0}, "nominal_atomic_percent": {"As": 14.0, "Si": 5.0, "Te": 81.0}, "method": "One cell of this glass, which learned potentials quenched from the melt and DFT then relaxed. One cell's values scatter about the glass's. The melts were cooled under a load, which was chosen to bring six trial glasses near their measured densities. So fast a quench leaves more disorder than a real glass has, and the composition may really crystallise or unmix. VASP then calculated the cells in r²SCAN+rVV10 at one k-point, without spin. A cell counts as relaxed if no force is over 0.15 eV/Å. A learned potential proposes how the ions follow a strain or a field, and directions in which it slides are pinned. That can leave one cell's modulus a fifth too high. The moduli are Voigt's averages, an upper bound. Neighbours are counted within 0.4 Å of the sum of their covalent radii but not across four-membered rings, and their means are over the atoms. The mean bond length averages each kind of bond's median. The formation energy is from the elements' crystals and molecules, whose runs had their own cutoff and k-meshes, with no correction. The electrons' responses are plain r²SCAN's. The spectrum is of independent electrons on a finer mesh, with the empty bands raised by HSE06's shift. Tauc's line is fitted where α is 100,000 to 400,000 per cm. The index is at 1550 nm, from that spectrum alone. The index leaves out the defects' absorption, below the Tauc gap or under 0.25 eV in r²SCAN. A nearly gapless cell's index can be a fifth from the others'.", "check_against_measurements": {"summary": "Against measurements on chalcogenide films and glasses, this method's mean error, and its root-mean-square error in a change, were: density 3% low and 4% (32 cases, and 1 with no value); Young's modulus 14% low and 20% (32 cases); index 7% high and 11% (18 cases); dielectric constant κ 4% high and 24% (8 cases, and 2 with no value); Tauc gap 22% low and 29% (27 cases). Over amorphous materials of all sorts, they were 1% high and 2% for 50 bond lengths, and 1% high and 13% for 53 coordination numbers. Between like materials the Tauc gap did no better than predicting no change. There were too few cases to judge dielectric constant κ. No formation energy or thermal conductivity was compared.", "properties": {"density": {"bar": "met", "least_change_taken_as_resolved": "10%"}, "Young's modulus": {"bar": "missed, with an error in a change of 20%, against a bar of 13% and 44% for predicting no change", "least_change_taken_as_resolved": "22%"}, "refractive index": {"bar": "missed, with an error in a change of 11%, against a bar of 3.5% and 22% for predicting no change", "least_change_taken_as_resolved": "13%"}, "mean bond length": {"bar": "missed, with an error in a change of 2.7% among films, against a bar of 2% and 22% for predicting no change", "least_change_taken_as_resolved": "4%"}, "mean coordination number": {"bar": "missed, with an error in a change of 13% (15% among films), against a bar of 10% and 69% for predicting no change", "least_change_taken_as_resolved": "17%"}}, "failed": {"Tauc gap, between like materials": "an error in a change of 29%, against a bar of 9% and 24% for predicting no change"}}, "atoms_in_the_cell": {"As": 14, "Si": 5, "Te": 81}, "density_g_per_cm3": 5.467, "youngs_modulus_gpa": 18.984, "mean_coordination": 2.46, "mean_bond_length_angstrom": 2.743, "formation_energy_ev_per_atom": 0.104, "bulk_modulus_gpa": 16.212, "shear_modulus_gpa": 7.275, "failures": [], "structure_from_the_learned_potential": {"cubic_cell_side_angstrom": 14.95, "positions_angstrom": {"As": [[5.587, 5.09, 9.701], [5.514, 14.415, 3.422], [8.872, 1.253, 5.342], [14.142, 6.227, 9.539], [0.382, 1.782, 11.915], [1.98, 10.017, 9.893], [11.968, 8.764, 9.957], [10.953, 3.099, 0.466], [4.685, 3.545, 11.478], [11.793, 1.326, 12.031], [3.114, 13.82, 3.284], [10.365, 14.241, 4.978], [6.333, 4.261, 13.264], [0.342, 8.786, 13.113]], "Si": [[7.484, 0.447, 7.048], [2.036, 12.31, 9.166], [1.701, 5.593, 3.053], [6.975, 2.341, 8.335], [10.303, 2.189, 7.004]], "Te": [[0.538, 4.841, 12.086], [8.986, 2.321, 2.081], [7.322, 4.818, 1.839], [3.503, 6.671, 9.678], [3.334, 1.249, 9.029], [14.361, 5.525, 14.659], [4.927, 9.858, 7.899], [4.713, 3.463, 1.53], [11.778, 10.838, 6.24], [5.836, 10.98, 2.095], [12.327, 13.738, 11.722], [3.89, 6.826, 3.137], [6.622, 1.551, 10.694], [8.571, 3.562, 12.013], [7.639, 7.494, 5.049], [8.939, 9.533, 0.354], [12.942, 7.753, 13.602], [8.003, 12.858, 0.396], [3.639, 9.788, 11.927], [8.669, 13.782, 8.597], [3.158, 11.248, 2.82], [7.449, 8.55, 8.759], [5.843, 8.635, 0.183], [14.653, 11.508, 6.6], [6.219, 13.354, 13.337], [14.366, 14.136, 1.131], [11.528, 8.829, 3.333], [9.595, 0.782, 13.356], [13.627, 1.843, 13.945], [8.858, 4.001, 8.051], [11.347, 10.124, 12.21], [0.501, 10.735, 14.923], [14.593, 10.302, 11.097], [6.875, 4.854, 4.619], [14.027, 14.124, 5.283], [8.785, 12.483, 3.854], [5.279, 14.558, 6.135], [13.216, 7.182, 7.253], [12.518, 10.467, 1.092], [2.666, 12.125, 6.774], [10.837, 14.887, 2.459], [11.061, 10.983, 8.861], [3.165, 8.065, 0.77], [10.182, 7.278, 1.47], [13.89, 12.034, 2.995], [14.004, 2.408, 8.506], [14.59, 13.128, 9.111], [1.575, 3.615, 1.472], [9.903, 7.089, 9.921], [1.37, 1.981, 4.054], [3.121, 13.961, 10.804], [13.571, 1.179, 3.105], [12.338, 4.747, 2.136], [12.428, 4.326, 10.091], [4.178, 7.262, 6.861], [7.472, 10.54, 10.772], [6.068, 12.396, 9.227], [6.321, 6.82, 12.657], [14.946, 7.302, 2.337], [10.306, 4.508, 4.16], [0.286, 13.981, 11.884], [8.321, 10.661, 5.918], [10.087, 5.107, 13.958], [1.119, 0.649, 6.763], [9.14, 8.271, 12.598], [4.893, 3.598, 7.588], [2.947, 11.704, 13.733], [1.081, 7.501, 6.602], [5.006, 2.031, 3.925], [5.611, 10.499, 5.062], [3.137, 5.754, 12.623], [10.355, 6.998, 5.638], [11.165, 0.49, 8.61], [2.643, 1.667, 13.183], [2.729, 14.815, 0.75], [10.498, 13.123, 14.031], [5.394, 0.6, 0.028], [1.151, 4.426, 8.951], [1.239, 4.614, 5.34], [12.324, 3.342, 6.019], [0.549, 9.149, 4.426]]}}, "structure_relaxed_by_dft": {"cubic_cell_side_angstrom": 15.184, "positions_angstrom": {"As": [[5.611, 5.264, 9.86], [5.68, 14.671, 3.426], [8.968, 1.258, 5.413], [14.537, 6.332, 9.601], [0.335, 1.771, 12.045], [1.966, 9.946, 10.169], [12.119, 8.849, 10.09], [10.952, 2.78, 0.329], [4.519, 3.894, 11.728], [11.899, 1.428, 11.997], [3.295, 14.011, 3.397], [10.525, 14.511, 5.098], [6.161, 4.48, 13.526], [0.295, 8.857, 13.449]], "Si": [[7.614, 0.41, 7.132], [2.132, 12.265, 9.581], [1.769, 5.648, 3.01], [7.013, 2.289, 8.421], [10.471, 2.144, 7.034]], "Te": [[0.447, 4.855, 12.207], [9.095, 2.294, 2.186], [7.552, 4.809, 1.801], [3.592, 6.932, 9.656], [3.766, 0.768, 9.389], [14.471, 5.492, 14.784], [5.142, 10.413, 8.056], [4.818, 3.499, 1.688], [12.201, 11.055, 6.35], [6.08, 11.344, 2.105], [12.383, 14.066, 11.516], [3.936, 6.906, 3.06], [6.2, 1.389, 10.686], [8.397, 3.858, 12.215], [7.852, 7.668, 4.98], [9.047, 9.845, 0.203], [13.112, 7.836, 13.857], [8.437, 13.558, 0.671], [3.604, 9.719, 12.201], [8.861, 14.068, 8.742], [3.358, 11.451, 2.656], [7.445, 8.722, 9.466], [5.907, 8.836, 0.22], [14.959, 11.615, 6.604], [6.247, 13.282, 14.154], [14.597, 14.55, 1.349], [11.757, 9.037, 3.332], [9.698, 0.805, 13.359], [13.676, 1.771, 13.952], [9.117, 3.706, 8.534], [11.545, 10.146, 12.354], [0.347, 10.918, 15.15], [14.83, 10.329, 11.371], [6.991, 5.044, 4.562], [14.519, 14.303, 5.473], [9.227, 12.523, 3.941], [5.489, 14.637, 6.147], [13.548, 7.024, 7.238], [12.725, 10.9, 1.268], [3.061, 12.21, 7.268], [11.04, 15.131, 2.569], [11.344, 11.086, 8.945], [3.213, 8.387, 0.83], [10.366, 7.654, 1.415], [14.383, 12.322, 3.087], [14.08, 2.504, 8.624], [14.95, 13.15, 9.301], [1.74, 3.548, 1.526], [9.902, 7.326, 9.861], [1.392, 2.114, 4.081], [3.143, 13.899, 11.348], [13.799, 1.287, 3.274], [12.304, 4.759, 1.79], [12.582, 4.733, 10.235], [4.412, 7.748, 7.093], [7.605, 10.905, 11.249], [6.371, 12.83, 9.672], [6.325, 7.089, 12.998], [15.086, 7.216, 2.345], [10.463, 4.59, 4.097], [0.075, 14.16, 11.993], [8.399, 10.816, 5.958], [10.091, 4.866, 14.189], [0.944, 0.914, 6.966], [9.249, 8.444, 12.912], [5.064, 3.765, 7.708], [2.877, 11.785, 13.853], [1.046, 7.664, 6.562], [5.102, 2.017, 4.045], [5.764, 10.677, 4.862], [2.995, 5.85, 12.84], [10.529, 7.091, 5.574], [11.659, 0.397, 8.339], [2.528, 1.581, 13.367], [2.77, 15.058, 0.93], [10.581, 13.415, 14.03], [5.376, 0.555, 0.126], [1.11, 4.382, 9.039], [1.321, 4.738, 5.347], [12.369, 3.455, 5.943], [0.617, 9.132, 4.263]]}}, "run_times": ["melt and quench on a learned NEP in LAMMPS, and an anneal on PET-MAD-S 1.6, 6 runs (100 atoms): 954 to 1,013 s each on 4 vCPUs (AMD EPYC).", "r²SCAN+rVV10 relaxation in VASP, 6 runs (100 atoms): 1,065 to 3,232 s each on 16 vCPUs (AMD EPYC, Intel Xeon).", "a step, with no result, 4 runs: 113 to 9,987 s each on 16 vCPUs (AMD EPYC, Intel Xeon).", "r²SCAN+rVV10 elastic constants in VASP, 6 runs (100 atoms): 1,288 to 1,732 s each on 16 vCPUs (AMD EPYC).", "HSE06 levels in VASP, 4 runs (100 atoms): 260 to 322 s each on 16 vCPUs (AMD EPYC).", "r²SCAN optical spectrum in VASP, 4 runs (100 atoms): 667 to 945 s each on 16 vCPUs (AMD EPYC, Intel Xeon)."]}